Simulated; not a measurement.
{"formula": "C4H14CdCl4N2", "space_group": "P2_1/c", "property": "orbital make-up of the electronic states", "method": {"name": "r²SCAN+rVV10, with Löwdin's projections of the states", "program": "our DFT code", "known_error": "In our tests on 61 crystals, our DFT code and VASP agreed within 0.05 eV on a centre and 1 point on a share nine times in ten, but another choice of orbitals often changes a share by 10 to 60% of itself, and typically moves a centre by 0.1 eV, or by 0.3 for an early metal's d and 0.7 for a metal's p."}, "notes": ["Our DFT code projects the states on free atoms' orbitals, made orthogonal by Löwdin's method, and our own script averages over energy, so counts and shares are approximate.", "A shell's centre is the mean energy of the middle 80% of its filled states, over all its element's atoms, and its marks are the means around their 10% and 90% points. Its count includes its share of the bonds, so a formally empty shell has one too.", "What a shell has below the lowest energy that is counted, as in the 2s bands of N, O and F, is left out, so its count can be short.", "In our tests against measurement (in arXiv:1505.05245 and arXiv:2007.11150), r²SCAN put the d states of Zn and Cd 1.6 to 3.2 eV too high.", "Energies are from the valence-band top, and states are counted down to −12 eV, or −17 for Cd 4d. A shell may have gaps between its marks, so its centre is a mean and needn't be a level. Weight in a distant band can pull a mark far out, and the centre too.", "The shares of the highest filled and the lowest empty state are means over any states that are degenerate with them. Those within 0.3 eV can differ, since a flatter band nearby can outweigh that state.", "The remaining notes are on the crystal's structure and ground state.", "The gap in r²SCAN+rVV10 is typically 20 to 30% too narrow, by our tests."], "caution": "Some of these results are doubtful; see the notes after them.", "structure": {"cell": {"a": 9.315, "b": 7.538, "c": 7.639, "beta": 102.44}, "sites": [["N", "4e", 0.2275, 0.0337, 0.567], ["H", "4e", 0.1587, 0.4626, 0.1552], ["H", "4e", 0.1696, -0.0228, 0.4502], ["H", "4e", 0.2512, 0.165, 0.5439], ["H", "4e", 0.3197, 0.7051, 0.168], ["H", "4e", 0.4135, 0.5145, 0.2701], ["H", "4e", 0.4041, 0.6405, 0.8864], ["H", "4e", 0.4532, 0.1864, 0.4281], ["Cd", "2a", 0, 0, 0], ["C", "4e", 0.3608, 0.5746, 0.1426], ["C", "4e", 0.4637, 0.5877, 0.0149], ["Cl", "4e", 0.0361, 0.7384, 0.7678], ["Cl", "4e", 0.2735, 0.0519, 0.0604]], "relaxed_in": "r²SCAN+rVV10", "starting_structure": "a measured one from the Crystallography Open Database"}, "values": {"filled_shells": {"N 2p": {"electrons_per_atom": 3.9, "centre_eV": -7.2, "lower_mark_eV": -8.8, "upper_mark_eV": -3.9}, "H 1s": {"electrons_per_atom": 0.6, "centre_eV": -5.26, "lower_mark_eV": -9.0, "upper_mark_eV": -2.1}, "Cd 4d": {"electrons_per_atom": 10.0, "centre_eV": -6.47, "lower_mark_eV": -6.7, "upper_mark_eV": -6.0}, "C 2p": {"electrons_per_atom": 3.0, "centre_eV": -4.23, "lower_mark_eV": -8.1, "upper_mark_eV": -1.9}, "Cl 3p": {"electrons_per_atom": 5.7, "centre_eV": -1.05, "lower_mark_eV": -2.7, "upper_mark_eV": -0.3}}, "shares_within_0.3_eV_of_the_valence_band_top_percent": {"Cl 3p": 92, "Cd 4d": 5, "C 2p": 1, "the rest": 1}, "shares_within_0.3_eV_of_the_conduction_band_bottom_percent": {"Cl 3p": 22, "H 1s": 1, "C 2p": 1, "Cd 4d": 1, "the rest": 75}, "shares_of_the_highest_filled_state_percent": {"Cl 3p": 91, "Cd 4d": 8, "the rest": 1}, "shares_of_the_lowest_empty_state_percent": {"Cl 3p": 21, "H 1s": 2, "C 2p": 2, "Cd 4d": 1, "the rest": 75}}, "ground_state": {"method": "r²SCAN+rVV10", "program": "our DFT code", "energy_above_hull_meV_per_atom": 48, "magnetic_order": "none"}, "notes_on_the_results": {"notes": ["The rest of the states lies in shells that aren't named, such as most elements' outer s, or in no orbital, as between the atoms. At the conduction-band bottom it is so large that the named shells are a poor description. Most metals' empty p shells aren't projected on, so their neighbours' counts and shares take in part of that weight."]}, "run_times": {"this_property": ["Our DFT code, r²SCAN+rVV10 single point with density of states (50 atoms, 48 k-points, 384-point k-mesh for the density of states): 68 s on 16 vCPUs (AMD EPYC)."]}}